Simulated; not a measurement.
{"formula": "Ca3NiCu2Al6", "space_group": "R-3m", "property": "optical response and colour of a metal", "method": {"name": "r²SCAN", "program": "dft", "known_error": "In our tests on 21 metals, its reflectance near 633 nm missed the measured one by 4 percentage points in the median, but by 19 to 28 in copper, TiN and AuAl₂, and in an earlier test by 38 in VN."}, "notes": ["The spectrum is that of independent particles, without local fields or spin–orbit coupling. The free electrons' damping isn't calculated, but taken as 0.1 eV. The transitions between bands are smeared by 0.1 eV, and their lifetimes, which would smooth peaks and dips, are left out.", "A reflectance is a flat surface's at normal incidence, and the colour is that of its mirror reflection in daylight. They and ε are means over polarisations. The film is free-standing and has that mean ε, and the sunlight is AM1.5G. The sphere is far smaller than the wavelength, and a value for a range is a mean over photon energy.", "The lowest plasmon is taken as the first energy at which ε₁ rises through zero with an ε₂ under 2, or under 5 if that zero is sharp. The strongest peak of energy loss can lie far higher. Over 8 eV ε₁ often grazes zero, so the plasmon can be many eV wide, and another zero could have counted. Its energy hasn't been tested against measurement."], "values": {"unscreened_plasma_energy_of_free_electrons_eV": 4.42, "least_unscreened_plasma_energy_over_polarisations_eV": 3.93, "polarisation_of_plasmon_and_onset": "across c", "lowest_plasmon_eV": 13.71, "interband_onset_eV": null, "reflectance_percent": {"450 nm": 54, "550 nm": 58, "633 nm": 65, "650 nm": 66}, "permittivity_at_633_nm": {"ε1": -10, "ε2": 17}, "interband_ε2": {"0.5 eV": 46, "0.75 eV": 34, "1 eV": 35, "1.25 eV": 35, "1.5 eV": 29, "2 eV": 16, "3 eV": 10, "5 eV": 5.7}, "plasmonic_quality_−ε1/ε2_at_633_nm": 0.6, "colour_CIELAB": {"L*": 82, "a*": 2, "b*": 5, "C*": 6}, "sunlight_absorbed_by_an_opaque_piece_percent": 37, "daylight_through_a_10_nm_film_percent": 28, "width_of_hyperbolic_range_eV": 0.0, "absorption_of_a_small_sphere_in_water_um2_per_um3": {"400 to 700 nm": 20, "700 to 1350 nm": 4.5}, "mean_interband_ε2_from_800_to_2500_nm": 35}, "structure": {"cell": {"a": 5.482, "c": 25.078}, "sites": [["Ca", "3a", 0, 0, 0], ["Ca", "6c", 0, 0, 0.1443], ["Ni", "3b", 0, 0, 0.5], ["Cu", "6c", 0, 0, 0.3339], ["Al", "18h", 0.1649, 0.8351, 0.4138]], "relaxed_in": "r²SCAN", "starting_structure": "a calculated one from the Open Quantum Materials Database"}, "ground_state": {"method": "r²SCAN", "program": "dft", "energy_above_hull_meV_per_atom": 46, "magnetic_order": "none"}, "notes_on_the_results": {"notes": ["The free electrons' plasma energy is 4.42 eV (4.6 across c and 3.9 along c). The plasmon is given for light polarised across c, where the crystal conducts best. With the transitions between bands, the lowest plasmon lies at 13.71 eV, where that polarisation's ε₁ rises through zero and ε₂, with the free electrons' part, is 0.38.", "For light polarised across c, the ε₂ of the transitions between bands is already over 1 at 0.3 eV, the lowest energy that is looked at, so no onset is given. A clear window, in which it stays under 1 just above the plasmon, is looked for only where the plasmon lies under 5 eV.", "At 633 nm, depending on the polarisation, it reflects 64% across c and 68% along c, a contrast of 5 points by the unrounded values.", "The absorption of a small sphere of it in water has no strong, clear peak between 0.5 and 5 eV, but rises to 92 μm² per μm³ by 5 eV. The sphere's plasmon needs ε₁ near −3.5 and a small ε₂."]}, "run_times": {"this_property": ["r²SCAN single point with independent-particle optics (12 atoms, 320 k-points, 137 bands, k·p interpolation between the k-points): 97 s on 4 vCPUs (AMD EPYC)."]}}